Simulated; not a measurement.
{"formula": "Li2U3O7(PO4)2", "space_group": "I4_1/amd", "property": "elastic stiffness", "method": {"name": "r²SCAN, from the stresses under strains of about 1% with the atoms relaxed, at 0 K", "program": "dft", "known_error": "In our tests of r²SCAN on semiconductors and insulators without moments, the bulk modulus was typically 6% from the measured one (167 crystals), and the shear modulus 4%, mostly too high (57)."}, "notes": ["The constants are the independent ones, in Voigt's notation, with x along a and y in the plane of a and b.", "The first three moduli are a polycrystal's, as Hill's means of Reuss's and Voigt's bounds, and they give the sound speeds and the Debye temperature. The hydrostatic bulk modulus is a single crystal's, in the limit of zero pressure. The minimum conductivity is Cahill's estimate of what vibrations alone would carry in the same solid fully disordered, at high temperature, and isn't the crystal's.", "An elastically stable crystal can still have unstable vibrations.", "The values leave out spin–orbit coupling.", "The remaining notes are on the crystal's structure and ground state.", "Where empty 5f levels set the gap, that in r²SCAN can be far narrower than a hybrid functional's, and we haven't tested it against measurement.", "With spin–orbit coupling a gap in r²SCAN is usually too narrow, so it needn't be nearer the real one than the gap without."], "caution": "Some of these results are doubtful; see the notes after them.", "values": {"bulk_modulus_GPa": 74.4, "shear_modulus_GPa": 25.0, "young_modulus_GPa": 67.5, "poisson_ratio": 0.35, "elastically_stable": true, "elastic_constants_GPa": {"C11": 183, "C12": 37.8, "C13": 39.4, "C33": 98.0, "C44": 23.3, "C66": 5.6}, "density_g_per_cm3": 5.31, "hydrostatic_bulk_modulus_GPa": 71.5, "bulk_modulus_bounds_GPa": [71.5, 77.4], "shear_modulus_bounds_GPa": [16.5, 33.6], "universal_anisotropy_index": 5.3, "bulk_over_shear_modulus": 2.97, "young_moduli_along_x_y_z_GPa": [164, 164, 83.9], "linear_compressibilities_along_x_y_z_per_TPa": [3.17, 3.17, 7.66], "longitudinal_sound_speed_km_per_s": 4.51, "transverse_sound_speed_km_per_s": 2.17, "mean_sound_speed_km_per_s": 2.44, "debye_temperature_K": 297, "minimum_lattice_thermal_conductivity_W_per_m_K": 0.82}, "structure": {"origin_choice": 2, "cell": {"a": 7.146, "c": 25.244}, "sites": [["Li", "8e", 0, 0.25, 0.0605], ["U", "4a", 0, 0.75, 0.125], ["U", "8e", 0, 0.25, 0.2913], ["P", "8e", 0, 0.25, 0.1634], ["O", "4b", 0, 0.25, 0.375], ["O", "8e", 0, 0.25, 0.8049], ["O", "16h", 0, 0.0016, 0.7116], ["O", "16h", 0, 0.0788, 0.1266], ["O", "16h", 0, 0.0823, 0.5481]], "relaxed_in": "r²SCAN", "starting_structure": "a measured one from the Crystallography Open Database"}, "ground_state": {"method": "r²SCAN", "program": "dft", "energy_above_hull_meV_per_atom": 0, "magnetic_order": "none"}, "notes_on_the_results": {"notes": ["The crystal is so anisotropic that its polycrystal's shear modulus, and what follows from that, is only a rough guide.", "The remaining notes are on the crystal's structure and ground state.", "The ground state's band edges weren't searched for again with spin–orbit coupling, so its gap with that may be too wide."]}, "run_times": {"this_property": ["r²SCAN relaxation in a fixed cell for the elastic constants, 5 runs (44 atoms, 32 k-points): from 19 s (3 steps) to 59 s (7 steps) on 16 vCPUs (AMD EPYC), summing to 3.4 min."]}}